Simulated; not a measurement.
{"formula": "Os", "space_group": "P6_3/mmc", "property": "the elastic constants, and the bulk, shear and Young's moduli", "method": {"name": "small strains, starting from the crystal as relaxed in rVV10", "program": "VASP 6.6.1", "run_in": "rVV10", "as_run": ["VASP strained the relaxed crystal, in rVV10."], "in_general": "The cell is strained slightly along each independent direction, its atoms are relaxed, and the elastic constants are read from the stresses, in the ground state's own method and magnetic order. The moduli are Hill's means for a dense polycrystal at 0 K. They say how a perfect crystal gives at first, and nothing of when it yields or breaks. Our DFT code, VASP or ABINIT gives the forces and stresses, and our own scripts fit the constants to them. Outside our DFT code they also relax the atoms, and they correct VASP's stress for its cutoff."}, "notes": ["VASP strained the relaxed crystal, in rVV10."], "structure": {"cell": {"a": 2.781, "c": 4.392}, "sites": [["Os", "2c", "1/3", "2/3", 0.25]], "relaxed_in": "rVV10", "starting_structure": "a measured one from the Crystallography Open Database"}, "values": {"bulk_modulus_in_GPa": 376, "shear_modulus_in_GPa": 248, "Young's_modulus_in_GPa": 611}, "notes_on_the_results": {"notes": ["Elastic constants in GPa (atoms relaxed under strains of about 2%, x along a and y in the plane of a and b): C₁₁ = 695, C₁₂ = 208, C₁₃ = 202, C₃₃ = 777, C₄₄ = 241.", "A polycrystal, by Hill's mean: bulk modulus 376 GPa, shear modulus 248 GPa, Young's modulus 611 GPa, Poisson's ratio 0.23."]}, "run_times": {"this_calculation": ["The learned potential PET-OMat, finite-difference Hessian to precondition DFT's relaxation, 4 runs (2 atoms): 1 to 9 s each on 4 vCPUs (AMD EPYC), summing to 20 s.", "VASP, rVV10 relaxation in a fixed cell for the elastic constants, 4 runs (2 atoms, 15,979 k-points): from 58 s (1 step) to 9.7 min (3 steps) on 16 vCPUs, summing to 19 min.", "Together these used 5.1 vCPU-hours."]}}